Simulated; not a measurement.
{"formula": "La2Ni4GaSb3", "space_group": "P-4m2", "property": "surface energy and work function", "of": {"face": "(0 0 1)", "terminations": ["half a plane of La, with Ni at 1.34 Å beneath it as cut", "half a plane of La, with Sb at 1.20 Å beneath it as cut"]}, "method": {"name": "r²SCAN on a slab", "program": "dft", "known_error": "In our r²SCAN tests, work functions were 0.2 eV too low on average and up to 0.7 (37 faces of 16 crystals), and five elements' mean surface energies within 21% of measurement; compounds' are untested."}, "notes": ["The slab has no spin, so any moment that Ni would take up at the face is left out.", "The surface stress is rough: in our test on one face of a metal, it went from 0.8 to 1.9 N/m with the mesh and the thickness.", "The cut leaves half of one plane on each side, and a face that ends in a whole plane can have very different values.", "The cut breaks 21.0 La–Ni (3.33 to 3.37 Å), 15.7 La–Sb (3.31 to 3.37 Å), 5.2 La–Ga (3.37 Å) and 5.2 Ni–Sb (2.54 Å) bonds per nm², for the two new faces together.", "The slab's two sides differ, so its energy and stress are their means, and any pair of numbers is in the order of the terminations.", "The slab is bare and stoichiometric. A learned potential (PET-OMat) chose its cut and starting positions, from which r²SCAN relaxed it, with its middle held. A reconstruction may have been missed, and no other thickness was tried.", "The values leave out spin–orbit coupling."], "values": {"mean_surface_energy_J_per_m2": 1.44, "work_function_eV": [2.26, 2.73], "mean_tensile_surface_stress_averaged_over_directions_N_per_m": 0.6, "outer_atoms_move_out_from_slab_middle_A": [{"La": -0.37}, {"La": -0.42}]}, "structure": {"cell": {"a": 4.367, "c": 10.151}, "sites": [["La", "2g", 0, 0.5, 0.2478], ["Ni", "1a", 0, 0, 0], ["Ni", "1b", 0.5, 0.5, 0], ["Ni", "2g", 0, 0.5, 0.6204], ["Ga", "1c", 0.5, 0.5, 0.5], ["Sb", "1d", 0, 0, 0.5], ["Sb", "2g", 0, 0.5, 0.8705]], "relaxed_in": "r²SCAN", "starting_structure": "a calculated one from the Alexandria database", "slab": {"atoms": 40, "thickness_A": 20.3, "surface_cell": {"a": 4.37, "b": 8.73, "gamma": 90.0}}}, "ground_state": {"method": "r²SCAN", "program": "dft", "energy_above_hull_meV_per_atom": 26, "magnetic_order": "none"}, "notes_on_the_results": {"notes": ["Another cut of this face gives 1.32 J/m², as the mean of its two sides."]}, "run_times": {"this_property": ["The learned potential PET-OMat, first guess at the structure, which DFT may not use (10 atoms): 17 s on 4 vCPUs (AMD EPYC).", "The learned potential PET-OMat, screening and relaxations of candidate slabs, 3 runs (at most 112 atoms): from 27 s (1 face) to 5.8 min (13 faces) on 16 vCPUs (AMD EPYC), summing to 6.9 min.", "r²SCAN relaxation in a fixed cell, 4 runs (cell with vacuum): from 2.0 min (20 atoms, 81 k-points, 4 steps) to 10 min (40 atoms, 45 k-points, 6 steps) on 16 vCPUs, summing to 28 min.", "r²SCAN single point, 8 runs: from 22 s (10 atoms, 1,183 k-points) to 4.6 min (40 atoms, 91 k-points, cell with vacuum) on 16 vCPUs, summing to 16 min.", "Together these used 13 vCPU-hours.", "These runs were for 4 cuts of its faces together."]}}